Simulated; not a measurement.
{"material": "amorphous SiO₂/largely crystalline HfO₂ with an oxide layer of 75% Mg and 25% Zr", "family": "dipole layers between amorphous silica and largely crystalline hafnia", "design": {"dopant": "Zr", "codopant": "Mg", "share": 75}, "added_cations_1e14_per_cm2": {"Mg": 5.44, "Zr": 1.81}, "method": "Learned potentials made this structure. NEP89 quenched the two films, and PET-MAD relaxed them, and then, with every mass set to 25 u, melted the middle of the stack at 5000 K, held it at 3200 K for 4.5 ps, cooled it to 1400 K in 9 ps and then to 100 K, and relaxed it. r²SCAN at 500 eV (PAW, Γ point, dipole correction) then relaxed it for up to 12 steps, towards 0.12 eV/Å. Atoms tagged 0 stayed where the potentials put them, and those tagged 2 moved as one body. The undoped stacks' and crystalline oxides' values were calculated beforehand in the DFT code, with the same PAW files. A threshold shift is the vacuum step of a blank, which is the same stack with a layer of HfO₂, less this stack's.", "check_against_measurements": "This method missed its check: for six elements, differences between mean shifts were 0.32 V off, where 0.25 was allowed and predicting no change gives 0.44. That supports a large change's direction, and not its size. The other quantities are unchecked. No measured shift was compared for Zr.", "limits": "There is no silicon channel, gate metal or fixed charge, and the layer was put at the interface by hand. The potentials have no explicit long-range electrostatics. PET-MAD's energies favour large dipoles more than r²SCAN's do, so it probably exaggerates differences between layers. The slab's free faces can set its gap. The melt's height is fixed by an assumed volume for each oxide, which the added thickness mostly repeats.", "note": "This is one small glass. Its step scatters from glass to glass by 0.6 to 1.2 V, depending on the layer, so only the mean of many is a prediction. A state's shares are as the DFT code divides it among the atoms, and another division would give other shares.", "zero_of_the_shifts": "The blank only adds HfO₂ to HfO₂, which should shift nothing, yet its vacuum step lies 0.26 ± 0.05 V from that of the stack with no layer, for an unknown cause. So the zero of these shifts is unsure by about that much, and those from the blank were mostly more negative than the measured ones. This layer's mean shift is negative from the blank and positive from the stack with no layer, so the calculation doesn't show which way it moves a threshold.", "threshold_shift_of_all_cells_V": {"mean": -0.155, "standard_error": 0.074, "cells": 128, "mean_from_the_stack_with_no_layer": 0.11}, "r2SCAN": {"vacuum_step_hafnia_less_silica_eV": -1.544, "slab_gap_eV": 4.226, "highest_filled_state_shares": {"O": 0.94, "Si": 0.04, "Hf": 0.0, "Mg": 0.02, "Zr": 0.0}, "lowest_empty_state_shares": {"O": 0.34, "Si": 0.01, "Hf": 0.17, "Mg": 0.01, "Zr": 0.46}, "threshold_shift_V": 0.044, "largest_force_left_eV_per_angstrom": 0.067, "dopants": {"Mg": {"effective_coordination_number": 4.27, "oxygen_bond_angstrom": 2.016, "share_of_its_oxygens_on_Si": 0.48, "share_of_its_oxygens_on_Hf": 0.67}, "Zr": {"effective_coordination_number": 4.96, "oxygen_bond_angstrom": 2.087, "share_of_its_oxygens_on_Si": 0.36, "share_of_its_oxygens_on_Hf": 0.64}}, "Si_O_Si_bridges": 41, "oxygens_on_one_Si": 14, "O_O_bonds": 0}, "structure_from_the_learned_potentials": {"cell_angstrom": [10.5, 10.5, 28.0], "elements": "O Si O O O O Si O O O Si O O O Si O O Si O Si O Si O O O Si O Si Si O Si Si O O O O Si O O O O O Si O O O O O Si Si Si Si O O O O O O O O Si O O Si Si Si O O Si O Si O O Hf O Hf Hf Hf Hf O Hf O Hf Hf O O Hf O Hf O Hf O Hf O O Hf O O O Hf O Hf O O O O O O O O O O Hf O O O O O O O O O O O Hf Hf Hf O Hf O O Hf O O O O Hf O Hf O Hf O O O O O O Mg Zr Mg O O O O O Zr O Mg Mg Mg Mg O", "tags": "010100001001101001000101011101000010001111011110110101011011111010010011112211221221121212112222111112212221122121222111122212211112121112222121111111111111111111", "positions_angstrom": [[2.121, 7.28, 5.068], [6.116, 8.532, 9.791], [10.264, 1.556, 7.802], [6.704, 1.656, 17.986], [2.691, 8.242, 7.557], [8.355, 8.876, 6.622], [4.831, 10.38, 5.951], [0.05, 10.174, 5.842], [6.648, 2.22, 13.421], [6.27, 8.581, 8.19], [0.687, 0.964, 6.579], [2.022, 9.395, 11.252], [1.176, 2.517, 9.92], [10.127, 7.461, 5.439], [0.78, 8.228, 11.074], [0.096, 8.623, 7.854], [5.405, 4.219, 6.217], [6.014, 5.452, 9.969], [1.073, 3.748, 7.407], [0.381, 2.865, 8.562], [3.674, 9.359, 5.373], [8.818, 3.849, 10.45], [3.021, 3.514, 5.544], [7.964, 8.388, 12.602], [0.8, 4.905, 5.084], [4.17, 6.89, 13.995], [7.774, 5.193, 15.093], [8.088, 1.613, 17.084], [0.868, 6.426, 5.651], [5.017, 4.633, 11.009], [1.425, 3.586, 5.832], [3.498, 0.993, 8.174], [4.831, 1.484, 5.477], [4.603, 10.494, 7.544], [7.271, 9.512, 10.422], [6.742, 6.724, 6.46], [9.913, 8.779, 6.392], [4.023, 2.496, 7.776], [3.268, 0.691, 9.706], [2.412, 4.129, 11.465], [8.513, 0.413, 12.449], [7.547, 4.86, 10.136], [6.857, 8.356, 6.704], [3.725, 5.657, 13.07], [0.611, 7.225, 12.248], [9.497, 3.634, 9.003], [6.022, 9.954, 13.775], [1.055, 6.288, 7.27], [3.851, 4.35, 12.159], [6.706, 8.477, 13.605], [1.317, 7.613, 8.16], [8.46, 9.53, 11.547], [0.813, 2.128, 5.429], [9.92, 9.18, 10.928], [2.126, 0.716, 7.321], [3.918, 0.281, 12.11], [1.28, 2.035, 12.627], [6.137, 9.443, 5.708], [8.085, 2.6, 11.188], [1.29, 7.434, 9.743], [3.502, 10.013, 10.78], [10.181, 4.061, 11.413], [4.038, 3.091, 13.251], [5.452, 5.758, 6.831], [8.104, 2.009, 12.702], [3.242, 7.932, 6.039], [4.287, 6.706, 6.224], [6.22, 7.019, 10.354], [4.372, 2.923, 6.233], [5.309, 5.519, 8.437], [1.098, 3.174, 11.442], [5.542, 7.443, 13.275], [4.337, 2.284, 18.881], [8.077, 6.783, 16.209], [2.655, 3.534, 20.911], [4.406, 4.948, 21.397], [4.544, 5.98, 17.35], [9.81, 3.558, 18.824], [4.405, 10.196, 21.411], [6.16, 6.06, 21.117], [5.986, 8.678, 18.744], [9.654, 3.531, 20.915], [0.905, 4.946, 21.397], [2.602, 8.681, 18.707], [7.925, 4.318, 19.19], [2.655, 0.808, 21.115], [9.776, 8.79, 18.771], [4.404, 8.822, 22.882], [0.942, 0.916, 17.594], [7.901, 3.573, 22.87], [4.415, 0.9, 17.439], [4.466, 4.782, 19.254], [9.656, 2.28, 22.499], [2.654, 8.782, 20.927], [4.402, 3.576, 22.868], [0.906, 10.194, 21.411], [1.068, 2.354, 18.98], [4.248, 7.476, 18.746], [7.408, 8.308, 15.098], [0.829, 6.247, 17.408], [4.382, 10.023, 19.271], [7.907, 4.946, 21.401], [0.905, 6.38, 22.928], [10.174, 6.472, 15.48], [4.406, 1.137, 22.928], [6.152, 3.536, 20.913], [6.153, 8.784, 20.928], [0.894, 4.853, 19.259], [7.868, 9.478, 19.138], [0.906, 1.136, 22.929], [0.908, 3.575, 22.868], [9.301, 7.073, 17.819], [2.656, 7.527, 22.506], [10.324, 9.738, 17.082], [7.911, 6.38, 22.931], [9.655, 0.803, 21.12], [6.157, 0.809, 21.117], [5.645, 4.276, 17.003], [9.369, 1.651, 18.107], [8.19, 0.423, 16.026], [0.95, 10.081, 19.294], [9.657, 6.058, 21.113], [9.653, 8.78, 20.926], [4.405, 6.381, 22.926], [6.082, 3.468, 18.791], [7.904, 10.194, 21.413], [6.156, 2.284, 22.498], [2.189, 7.7, 16.856], [2.689, 3.577, 18.707], [8.143, 3.004, 16.278], [0.769, 9.45, 14.28], [2.656, 2.285, 22.497], [2.646, 5.101, 17.345], [2.654, 6.06, 21.112], [0.952, 7.519, 19.035], [2.676, 10.248, 17.254], [4.844, 1.194, 13.63], [7.906, 1.135, 22.932], [9.657, 7.526, 22.506], [0.906, 8.822, 22.882], [6.157, 7.529, 22.508], [5.311, 1.497, 15.655], [7.901, 8.82, 22.884], [4.647, 6.381, 15.449], [1.06, 4.178, 14.557], [3.006, 0.662, 14.495], [4.619, 9.003, 10.243], [0.88, 7.451, 14.075], [9.609, 4.157, 15.097], [9.887, 10.367, 15.228], [0.444, 1.565, 15.668], [10.242, 4.4, 17.058], [5.488, 9.667, 17.085], [2.678, 2.299, 16.898], [9.12, 2.767, 13.692], [1.998, 2.504, 14.818], [2.956, 7.92, 14.129], [1.781, 0.067, 12.949], [2.415, 9.251, 15.471], [6.549, 10.157, 15.628], [6.484, 3.474, 15.327], [6.518, 7.02, 17.57]]}, "structure_after_r2SCAN": {"cell_angstrom": [10.5, 10.5, 28.0], "elements": "O Si O O O O Si O O O Si O O O Si O O Si O Si O Si O O O Si O Si Si O Si Si O O O O Si O O O O O Si O O O O O Si Si Si Si O O O O O O O O Si O O Si Si Si O O Si O Si O O Hf O Hf Hf Hf Hf O Hf O Hf Hf O O Hf O Hf O Hf O Hf O O Hf O O O Hf O Hf O O O O O O O O O O Hf O O O O O O O O O O O Hf Hf Hf O Hf O O Hf O O O O Hf O Hf O Hf O O O O O O Mg Zr Mg O O O O O Zr O Mg Mg Mg Mg O", "tags": "010100001001101001000101011101000010001111011110110101011011111010010011112211221221121212112222111112212221122121222111122212211112121112222121111111111111111111", "positions_angstrom": [[2.121, 7.28, 5.068], [6.139, 8.601, 9.786], [10.264, 1.556, 7.802], [6.849, 1.935, 17.895], [2.691, 8.242, 7.557], [8.355, 8.876, 6.622], [4.831, 10.38, 5.951], [0.05, 10.174, 5.842], [6.712, 2.41, 13.293], [6.27, 8.581, 8.19], [0.687, 0.964, 6.579], [2.051, 9.493, 11.22], [1.184, 2.579, 9.924], [10.127, 7.461, 5.439], [0.804, 8.342, 11.038], [0.096, 8.623, 7.854], [5.405, 4.219, 6.217], [6.054, 5.534, 9.938], [1.073, 3.748, 7.407], [0.381, 2.865, 8.562], [3.674, 9.359, 5.373], [8.865, 3.976, 10.377], [3.021, 3.514, 5.544], [8.051, 8.542, 12.537], [0.8, 4.905, 5.084], [4.24, 7.12, 13.875], [7.947, 5.439, 14.983], [8.238, 1.871, 17.008], [0.868, 6.426, 5.651], [5.082, 4.724, 10.994], [1.425, 3.586, 5.832], [3.498, 0.993, 8.174], [4.831, 1.484, 5.477], [4.603, 10.494, 7.544], [7.285, 9.618, 10.377], [6.742, 6.724, 6.46], [9.913, 8.779, 6.392], [4.023, 2.496, 7.776], [3.287, 0.752, 9.711], [2.45, 4.314, 11.371], [8.584, 0.563, 12.352], [7.599, 4.98, 10.07], [6.857, 8.356, 6.704], [3.77, 5.879, 12.967], [0.616, 7.382, 12.242], [9.512, 3.677, 8.941], [6.131, 10.169, 13.662], [1.055, 6.288, 7.27], [3.874, 4.541, 12.097], [6.788, 8.675, 13.525], [1.317, 7.613, 8.16], [8.515, 9.67, 11.462], [0.813, 2.128, 5.429], [9.959, 9.302, 10.823], [2.126, 0.716, 7.321], [3.947, 0.39, 12.089], [1.361, 2.252, 12.594], [6.137, 9.443, 5.708], [8.148, 2.721, 11.1], [1.316, 7.483, 9.746], [3.538, 10.079, 10.779], [10.224, 4.228, 11.328], [4.054, 3.295, 13.203], [5.452, 5.758, 6.831], [8.18, 2.158, 12.616], [3.242, 7.932, 6.039], [4.287, 6.706, 6.224], [6.25, 7.092, 10.342], [4.372, 2.923, 6.233], [5.309, 5.519, 8.437], [1.14, 3.349, 11.389], [5.611, 7.669, 13.158], [4.503, 2.606, 18.771], [8.259, 7.03, 16.097], [2.837, 3.885, 20.779], [4.588, 5.299, 21.265], [4.72, 6.28, 17.236], [9.972, 3.859, 18.698], [4.587, 10.546, 21.278], [6.342, 6.411, 20.984], [6.162, 8.967, 18.614], [9.836, 3.882, 20.783], [1.087, 5.297, 21.265], [2.765, 8.99, 18.589], [8.094, 4.637, 19.053], [2.837, 1.159, 20.982], [9.948, 9.114, 18.639], [4.586, 9.173, 22.75], [1.124, 1.236, 17.486], [8.084, 3.924, 22.737], [4.583, 1.194, 17.351], [4.657, 5.108, 19.121], [9.838, 2.631, 22.366], [2.837, 9.133, 20.795], [4.584, 3.927, 22.735], [1.088, 10.545, 21.278], [1.238, 2.681, 18.864], [4.41, 7.793, 18.611], [7.482, 8.522, 15.017], [0.982, 6.556, 17.308], [4.566, 10.346, 19.146], [8.089, 5.297, 21.268], [1.087, 6.731, 22.795], [10.317, 6.754, 15.403], [4.588, 1.488, 22.795], [6.335, 3.887, 20.781], [6.335, 9.134, 20.795], [1.047, 5.176, 19.126], [8.041, 9.788, 18.99], [1.088, 1.487, 22.796], [1.09, 3.926, 22.735], [9.463, 7.401, 17.714], [2.838, 7.878, 22.374], [10.514, 10.054, 16.962], [8.093, 6.731, 22.798], [9.837, 1.154, 20.987], [6.34, 1.16, 20.984], [5.803, 4.554, 16.871], [9.526, 1.939, 18.018], [8.336, 0.674, 15.952], [1.13, 10.412, 19.171], [9.839, 6.409, 20.98], [9.836, 9.131, 20.793], [4.588, 6.732, 22.794], [6.256, 3.775, 18.665], [8.086, 10.545, 21.28], [6.338, 2.635, 22.365], [2.326, 8.011, 16.745], [2.86, 3.892, 18.582], [8.28, 3.251, 16.184], [0.875, 9.727, 14.188], [2.838, 2.636, 22.364], [2.81, 5.413, 17.235], [2.836, 6.411, 20.979], [1.121, 7.834, 18.936], [2.846, 10.551, 17.146], [4.928, 1.386, 13.539], [8.088, 1.486, 22.8], [9.839, 7.877, 22.374], [1.088, 9.172, 22.75], [6.339, 7.88, 22.376], [5.452, 1.732, 15.533], [8.083, 9.171, 22.751], [4.735, 6.619, 15.322], [1.172, 4.438, 14.413], [3.105, 0.913, 14.44], [4.647, 9.064, 10.25], [0.971, 7.724, 14.025], [9.743, 4.35, 14.987], [10.046, 10.71, 15.131], [0.578, 1.908, 15.58], [10.39, 4.689, 16.936], [5.654, 9.944, 16.968], [2.85, 2.605, 16.787], [9.188, 2.922, 13.609], [2.168, 2.801, 14.71], [3.051, 8.178, 14.016], [1.883, 0.303, 12.872], [2.536, 9.533, 15.367], [6.701, 10.422, 15.503], [6.627, 3.719, 15.211], [6.687, 7.289, 17.466]]}, "run_times": ["melt and quench of 2 cells with the learned potential PET-MAD, 64 runs (162 atoms): 2,016 to 4,498 s each on 4 vCPUs (AMD EPYC, Intel Xeon).", "r²SCAN relaxation, 128 runs (162 atoms): 100 to 1,011 s each on 16 vCPUs (AMD EPYC, Intel Xeon).", "HSE06 single point, 4 runs (162 atoms): 415 to 846 s each on 16 vCPUs (AMD EPYC, Intel Xeon)."]}